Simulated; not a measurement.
{"series": "Ions by the loss of H from MoH₄₋ₙFₙ, in the gas", "what_changes": "the number of H ligands that F replaces, n", "about": "These values are gathered from the members' own records, and the series may have further members that aren't given here. A pair of members is compared in the methods that have both. The methods disagree on it if two put it in opposite orders, each by more than any stated margin, and it's otherwise too close to tell if one is within that margin. Signs are counted likewise. A percentage is null where the mean size is within the margin. Agreement between methods doesn't show that they're right.", "quantities": [{"quantity": "the threshold at 0 K of dissociative attachment, with the electron on what is lost, in eV", "methods_and_checks": ["A threshold is the least energy that an electron has to bring for the parts at rest, with no barrier or resonance calculated, and a negative one means that the step gives out energy. Single points in PySCF, in a triple-zeta basis with diffuse functions (quadruple zeta for CCSD(T)), on ωB97X-D3(BJ) structures, with a shared spin–orbit shift and, unless the value is vertical, zero-point energy. A member may never have been made. Each ion has the lowest form that any start reached. Other isomers weren't searched for, and may lie lower. Thresholds of attachment aren't checked against measurements."], "members": [{"member": "e⁻ + MoH4 → MoH3 + H⁻", "ωB97M-V": 1.69, "PBE0-D3(BJ)": 1.77, "r²SCAN-D4": 1.81, "B2GP-PLYP-D3(BJ)": 1.89, "CCSD(T)": 1.73}, {"member": "e⁻ + MoH2F2 → MoHF2 + H⁻", "note": "The singlet of MoH2F2 lies too close to its triplet to be sure of its spin.", "ωB97M-V": 1.82, "PBE0-D3(BJ)": 1.91, "r²SCAN-D4": 1.97, "B2GP-PLYP-D3(BJ)": 2.01, "CCSD(T)": 1.84}, {"member": "e⁻ + MoHF3 → MoF3 + H⁻", "ωB97M-V": 1.67, "PBE0-D3(BJ)": 1.78, "r²SCAN-D4": 1.85, "B2GP-PLYP-D3(BJ)": 1.87, "CCSD(T)": 1.71}], "agreement": {"margin": 0.05, "all methods": {"on_each_member's_sign": {"agree": 3, "disagree": 0}, "on_each_pair's_order": {"agree": 2, "disagree": 0, "too_close_to_tell": 1}}, "PBE0-D3(BJ) against ωB97M-V": {"on_each_member's_sign": {"agree": 3, "disagree": 0}, "on_each_pair's_order": {"agree": 2, "disagree": 0, "too_close_to_tell": 1}, "mean_difference": 0.0933, "mean_absolute_difference_as_percent_of_the_mean_size": 5.4, "mean_absolute_difference_in_changes_between_members_as_percent_of_their_mean_size": 20.0}, "r²SCAN-D4 against ωB97M-V": {"on_each_member's_sign": {"agree": 3, "disagree": 0}, "on_each_pair's_order": {"agree": 2, "disagree": 0, "too_close_to_tell": 1}, "mean_difference": 0.15, "mean_absolute_difference_as_percent_of_the_mean_size": 8.7, "mean_absolute_difference_in_changes_between_members_as_percent_of_their_mean_size": 40.0}, "B2GP-PLYP-D3(BJ) against ωB97M-V": {"on_each_member's_sign": {"agree": 3, "disagree": 0}, "on_each_pair's_order": {"agree": 2, "disagree": 0, "too_close_to_tell": 1}, "mean_difference": 0.197, "mean_absolute_difference_as_percent_of_the_mean_size": 11.4, "mean_absolute_difference_in_changes_between_members_as_percent_of_their_mean_size": 6.7}, "CCSD(T) against ωB97M-V": {"on_each_member's_sign": {"agree": 3, "disagree": 0}, "on_each_pair's_order": {"agree": 2, "disagree": 0, "too_close_to_tell": 1}, "mean_difference": 0.0333, "mean_absolute_difference_as_percent_of_the_mean_size": 1.9, "mean_absolute_difference_in_changes_between_members_as_percent_of_their_mean_size": 13.3}}}, {"quantity": "the threshold at 0 K of dissociative ionisation, in eV", "methods_and_checks": ["A threshold is the least energy that an electron has to bring for the parts at rest, with no barrier or resonance calculated, and a negative one means that the step gives out energy. Single points in PySCF, in a triple-zeta basis with diffuse functions (quadruple zeta for CCSD(T)), on ωB97X-D3(BJ) structures, with a shared spin–orbit shift and, unless the value is vertical, zero-point energy. A member may never have been made. Each ion has the lowest form that any start reached. Other isomers weren't searched for, and may lie lower. The check that follows covers only the members that are marked as within it. On 16 measured thresholds of dissociative ionisation (of halomethanes, three hydrides and three carbonyls), ωB97M-V is off by a mean of 0.25 eV (2.1%), which passes the limit of 3% that was set beforehand, as do its trends."], "members": [{"member": "e⁻ + MoH4 → MoH3⁺ (rearranged) + H + 2 e⁻", "note": "MoH3⁺ has 1 new H–H contact at a bonding distance (0.78 Å). So this value isn't comparable with an intact ion's.", "ωB97M-V": 9.95, "PBE0-D3(BJ)": 9.89, "r²SCAN-D4": 10.22, "B2GP-PLYP-D3(BJ)": 9.85, "CCSD(T)": 9.93}, {"member": "e⁻ + MoH2F2 → MoHF2⁺ + H + 2 e⁻", "note": "The singlet of MoH2F2 lies too close to its triplet to be sure of its spin.", "ωB97M-V": 11.61, "PBE0-D3(BJ)": 11.54, "r²SCAN-D4": 11.55, "B2GP-PLYP-D3(BJ)": 11.5, "CCSD(T)": 11.56}, {"member": "e⁻ + MoHF3 → MoF3⁺ + H + 2 e⁻", "ωB97M-V": 11.97, "PBE0-D3(BJ)": 11.89, "r²SCAN-D4": 11.84, "B2GP-PLYP-D3(BJ)": 11.88, "CCSD(T)": 11.99}], "agreement": {"margin": 0.05, "all methods": {"on_each_member's_sign": {"agree": 3, "disagree": 0}, "on_each_pair's_order": {"agree": 3, "disagree": 0}}, "PBE0-D3(BJ) against ωB97M-V": {"on_each_member's_sign": {"agree": 3, "disagree": 0}, "on_each_pair's_order": {"agree": 3, "disagree": 0}, "mean_difference": -0.07, "mean_absolute_difference_as_percent_of_the_mean_size": 0.6, "mean_absolute_difference_in_changes_between_members_as_percent_of_their_mean_size": 1.0}, "r²SCAN-D4 against ωB97M-V": {"on_each_member's_sign": {"agree": 3, "disagree": 0}, "on_each_pair's_order": {"agree": 3, "disagree": 0}, "mean_difference": 0.0267, "mean_absolute_difference_as_percent_of_the_mean_size": 1.4, "mean_absolute_difference_in_changes_between_members_as_percent_of_their_mean_size": 19.8}, "B2GP-PLYP-D3(BJ) against ωB97M-V": {"on_each_member's_sign": {"agree": 3, "disagree": 0}, "on_each_pair's_order": {"agree": 3, "disagree": 0}, "mean_difference": -0.1, "mean_absolute_difference_as_percent_of_the_mean_size": 0.9, "mean_absolute_difference_in_changes_between_members_as_percent_of_their_mean_size": 1.0}, "CCSD(T) against ωB97M-V": {"on_each_member's_sign": {"agree": 3, "disagree": 0}, "on_each_pair's_order": {"agree": 3, "disagree": 0}, "mean_difference": -0.0167, "mean_absolute_difference_as_percent_of_the_mean_size": 0.3, "mean_absolute_difference_in_changes_between_members_as_percent_of_their_mean_size": 3.5}}}, {"quantity": "the threshold at 0 K of dissociative attachment, with the electron on what remains, in eV", "methods_and_checks": ["A threshold is the least energy that an electron has to bring for the parts at rest, with no barrier or resonance calculated, and a negative one means that the step gives out energy. Single points in PySCF, in a triple-zeta basis with diffuse functions (quadruple zeta for CCSD(T)), on ωB97X-D3(BJ) structures, with a shared spin–orbit shift and, unless the value is vertical, zero-point energy. A member may never have been made. Each ion has the lowest form that any start reached. Other isomers weren't searched for, and may lie lower. Thresholds of attachment aren't checked against measurements."], "members": [{"member": "e⁻ + MoH4 → MoH3⁻ + H", "ωB97M-V": 1.3, "PBE0-D3(BJ)": 1.24, "r²SCAN-D4": 1.42, "B2GP-PLYP-D3(BJ)": 1.33, "CCSD(T)": 1.24}, {"member": "e⁻ + MoH2F2 → MoHF2⁻ + H", "note": "The singlet of MoH2F2 lies too close to its triplet to be sure of its spin.", "ωB97M-V": 1.25, "PBE0-D3(BJ)": 1.17, "r²SCAN-D4": 1.35, "B2GP-PLYP-D3(BJ)": 1.19, "CCSD(T)": 1.16}, {"member": "e⁻ + MoHF3 → MoF3⁻ + H", "note": "The triplet of MoF3⁻ lies too close to its quintet to be sure of its spin.", "ωB97M-V": 1.24, "PBE0-D3(BJ)": 1.16, "r²SCAN-D4": 1.36, "B2GP-PLYP-D3(BJ)": 1.16, "CCSD(T)": 1.16}], "agreement": {"margin": 0.05, "all methods": {"on_each_member's_sign": {"agree": 3, "disagree": 0}, "on_each_pair's_order": {"agree": 1, "disagree": 0, "too_close_to_tell": 2}}, "PBE0-D3(BJ) against ωB97M-V": {"on_each_member's_sign": {"agree": 3, "disagree": 0}, "on_each_pair's_order": {"agree": 1, "disagree": 0, "too_close_to_tell": 2}, "mean_difference": -0.0733, "mean_absolute_difference_as_percent_of_the_mean_size": 5.8, "mean_absolute_difference_in_changes_between_members_as_percent_of_their_mean_size": null}, "r²SCAN-D4 against ωB97M-V": {"on_each_member's_sign": {"agree": 3, "disagree": 0}, "on_each_pair's_order": {"agree": 1, "disagree": 0, "too_close_to_tell": 2}, "mean_difference": 0.113, "mean_absolute_difference_as_percent_of_the_mean_size": 9.0, "mean_absolute_difference_in_changes_between_members_as_percent_of_their_mean_size": null}, "B2GP-PLYP-D3(BJ) against ωB97M-V": {"on_each_member's_sign": {"agree": 3, "disagree": 0}, "on_each_pair's_order": {"agree": 1, "disagree": 0, "too_close_to_tell": 2}, "mean_difference": -0.0367, "mean_absolute_difference_as_percent_of_the_mean_size": 4.5, "mean_absolute_difference_in_changes_between_members_as_percent_of_their_mean_size": null}, "CCSD(T) against ωB97M-V": {"on_each_member's_sign": {"agree": 3, "disagree": 0}, "on_each_pair's_order": {"agree": 1, "disagree": 0, "too_close_to_tell": 2}, "mean_difference": -0.0767, "mean_absolute_difference_as_percent_of_the_mean_size": 6.1, "mean_absolute_difference_in_changes_between_members_as_percent_of_their_mean_size": null}}}]}